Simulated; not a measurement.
{"step": "CH3CH2CHCH2* → CH3CHCHCH2* + H*", "face": "Ru(0001)", "about": "Part of a network of reactions for the thermal atomic layer deposition of Ru on itself. The slab was cut from the crystal at rev-vdW-DF2's lattice (a = 2.711, c = 4.276 Å), and is 6.4 Å thick, with its lowest 50% of atoms held. In rev-vdW-DF2's tests of this slab with Cl, CO and an adatom, a finer k-mesh than the energies' moved an energy of adsorption by up to 0.01 eV (0.5%), a wider cell (where the site was the same) by 0.01 eV (0.6%), and more held layers by 0.07 eV (3.3%), where the percentages are of those energies' mean size.", "method": "Plane-wave PAW DFT in our DFT code. rev-vdW-DF2 made the structures and vibrations, from starts that learned potentials proposed, and r²SCAN+rVV10, optB88-vdW and RPBE are single points on those structures. optB88-vdW is close kin to rev-vdW-DF2, so their agreement shows little, and RPBE has no dispersion, so it binds large fragments too weakly. A star marks what is adsorbed. Each fragment is alone in its cell on a clean face, where a film that grows is crowded and rough. Energies are electronic, with no zero-point energy unless they say so. The slab is Ru64, with its lowest 32 atoms held, in a cell of 1.02 nm² by 25 Å, with a dipole correction. Its k-mesh is 2×2 shifted for structures and 3×3 shifted for energies, which are extrapolated from a Gaussian smearing of 0.2 eV. Each energy had a search for lower electronic states. rev-vdW-DF2's also tested for a magnet, and the other methods have spin only where it found one. Wavenumbers are with the slab held still, so by the reduced mass the stretch of a bond to one of its atoms is too low, by up to about half where that atom is much the lighter. Reactants and products are each at their lowest found, and apart, from runs that aren't among those timed here. Free molecules and solids were relaxed in rev-vdW-DF2 too, in cells and meshes of their own, and each method has one cutoff for them and the slab. Atoms count as bonded within 1.22 times the sum of their covalent radii plus 0.1 Å, and hollows of different stacking aren't told apart.", "search": "The learned potential PET-MAD began 18 scans and 40 guesses with the bonds half made, and refined the lowest, which it also tried at 24 other places. Another learned potential climbed from 32 copies of the lowest tops. DFT tried 4 of the lowest paths, and a lower one may exist. Moves between sites and conformers are taken to be faster than the step. One calculator jumped between all these structures, which is the likely cause of any warning on its trajectory's energy.", "known_errors": ["Against 15 barriers of small molecules on Ru, Rh, Ir and NiAl, derived from measurements (three are those of functionals that match molecular beams, one of them RPBE), the mean absolute error was 0.41 eV (46% of the mean size) in rev-vdW-DF2, 0.50 (55%) in r²SCAN+rVV10, 0.35 (39%) in optB88-vdW and 0.16 (18%) in RPBE. On average rev-vdW-DF2 put the 7 from the gas 0.56 eV (77%) too low, the 5 splittings on the surface 0.29 eV (31%) too low and the 3 recombinations 0.28 eV (22%) too high. In rev-vdW-DF2, 29 differences between them of over 0.2 eV (0.87 on average) were 58% off, and 86% had the right sign. So rev-vdW-DF2 missed our pass mark (0.2 eV and 25%, with differences under 50% off and 85% right in sign). RPBE met it. Trends between faces are barely tested. No measured case had a halogen, a precursor or a large ligand, or was on Mo or a silicide.", "A random 162 steps were searched again on PET-MAD alone, about three times as hard and from another seed. In rev-vdW-DF2 its top was over 0.1 eV lower (about 14% of a typical barrier) in 24, and that much higher in 11. Only 10 of the lower ones were converged saddles that lead to the products, and those were at most 0.5 eV lower.", "As a test of the program alone, VASP made r²SCAN+rVV10 single points on the same structures for 1099 steps of smaller fragments without spin. Its barriers differed from our DFT code's by a mean 0.004 eV (0.6% of their mean size), and by at most 0.03."], "outcome": "The top is a saddle that was converged on DFT's forces, with a negative curvature along its mode. DFT relaxations from its two sides gave the structures before and after it. Those could stop at 0.05 eV/Å, so either may be a shelf and no true minimum.", "top_above_the_reactants_eV": {"rev-vdW-DF2": 0.36, "r²SCAN+rVV10": 0.37, "optB88-vdW": 0.39, "RPBE": 0.45, "range": "0.09 eV, 23% of their mean size (0.03 eV without RPBE)"}, "top_above_the_free_molecule_eV": {"rev-vdW-DF2": -1.23, "r²SCAN+rVV10": -1.54, "optB88-vdW": -1.07, "RPBE": 0.17, "range": "1.71 eV, 171% of their mean size (0.47 eV without RPBE)", "signs": "differ, but only by RPBE's"}, "reaction_energy_eV": {"rev-vdW-DF2": -0.39, "r²SCAN+rVV10": -0.43, "optB88-vdW": -0.36, "RPBE": -0.23, "range": "0.20 eV, 57% of their mean size (0.07 eV without RPBE)", "signs": "agree"}, "rates": {"about": "By transition-state theory, at kT/h over the highest in free energy of the top and the two sides, with no tunnelling, diffusion or count of equivalent paths. Where two fragments meet, a constant is per site, and is to be multiplied by both coverages. The adsorbate's atoms vibrate harmonically on a rigid slab, with imaginary modes and those under 50 cm⁻¹ raised to that, which understates the entropy of what is loosely bound.", "°C": [200, 300, 400], "forward": {"rev-vdW-DF2_zero_point_change_to_the_top_eV": -0.1, "rev-vdW-DF2_prefactor_over_the_top_at_300_°C_per_s": "8.9e+12", "log10_rate_constant_per_s": {"rev-vdW-DF2": [10.1, 10.7, 11.1], "r²SCAN+rVV10": [9.9, 10.5, 11.0], "optB88-vdW": [9.7, 10.3, 10.8], "RPBE": [9.1, 9.9, 10.4], "range": [1.0, 0.8, 0.7], "range_without_RPBE": [0.4, 0.4, 0.3]}}, "backward": {"rev-vdW-DF2_zero_point_change_to_the_top_eV": 0.01, "rev-vdW-DF2_prefactor_over_the_top_at_300_°C_per_s": "1.1e+13", "log10_rate_constant_per_s": {"rev-vdW-DF2": [4.9, 6.4, 7.4], "r²SCAN+rVV10": [4.3, 5.9, 7.0], "optB88-vdW": [4.8, 6.3, 7.3], "RPBE": [5.7, 7.0, 7.9], "range": [1.4, 1.1, 0.9], "range_without_RPBE": [0.6, 0.5, 0.4]}}, "from_the_gas": {"about": "Of an ideal gas that is trapped at every collision, and then either leaves or takes this step, on 15 sites a nm².", "collisions_per_site_and_s_at_10_Pa": [11000.0, 9800.0, 9000.0], "log10_chance_per_collision": {"rev-vdW-DF2": [0.0, 0.0, 0.0], "r²SCAN+rVV10": [0.0, 0.0, 0.0], "optB88-vdW": [0.0, 0.0, 0.0], "RPBE": [-5.5, -5.3, -5.1], "range": [5.5, 5.3, 5.1], "range_without_RPBE": [0.0, 0.0, 0.0]}}}, "in_rev-vdW-DF2": {"apart": {"CH3CH2CHCH2*": "C to 3 Ru; C to 1 Ru", "CH3CHCHCH2*": "C to 1 Ru (×2); C to 2 Ru", "H*": "H to 3 Ru"}, "along_the_path": {"before": {"eV_against_the_top_on_the_structures_mesh": -0.22, "parting_C6–H7_Å": 1.11, "bonded": "C to 2 Ru (×2); H to 1 Ru (×2)"}, "top": {"eV_against_the_top_on_the_structures_mesh": 0.0, "parting_C6–H7_Å": 1.43, "bonded": "C to 1 Ru (×2); C to 2 Ru; H to 1 Ru"}, "after": {"eV_against_the_top_on_the_structures_mesh": -0.55, "parting_C6–H7_Å": 2.38, "bonded": "C to 1 Ru (×2); C to 2 Ru; H to 3 Ru"}}, "at_the_top": {"bonds_to_the_slab_Å": {"C1–Ru(s)": [2.15], "C4–Ru(s)": [2.34, 2.52], "C6–Ru(s)": [2.29], "H7–Ru(s)": [1.72]}, "own_bonds_Å": {"C1–C4": 1.46, "C4–C6": 1.47, "C6–C9": 1.52}, "bader_charge_e": -0.25, "bader_charges_e": {"C1": -0.15, "C4": -0.16, "C6": -0.07, "C9": 0.03}, "work_function_eV": {"clean": 5.3, "with_it": 4.39}, "d_band_centre_of_the_bonded_atoms_when_clean_eV": -1.46, "largest_move_of_a_slab_atom_Å": 0.13, "wavenumbers_cm-1": "735i 70 85 106 166 240 276 311 423 448 505 583 637 838 903 953 987 1008 1049 1101 1115 1174 1225 1329 1357 1402 1406 1426 1734 2621 2865 2957 2975 2982 3002 3048", "structure_Å": "C1 0.00 0.00 2.15; H2 -0.95 0.37 2.54; H3 0.87 0.47 2.63; C4 0.09 -1.44 1.97; H5 -0.90 -1.99 2.07; C6 1.24 -2.24 2.41; H7 2.24 -2.68 1.48; H8 1.97 -1.63 2.95; C9 0.93 -3.56 3.10; H10 0.54 -3.36 4.11; H11 0.17 -4.13 2.54; H12 1.83 -4.19 3.18; Ru(s) 0.00 0.26 0.02; Ru(s) -1.38 -2.13 0.02; Ru(s) 1.35 -2.13 0.12"}}, "notes": ["No barrier was sought between the gas and its adsorbed state."], "run_times": ["a search for a fragment's poses with the learned potential PET-MAD (76 atoms): 418 s on 16 vCPUs (AMD EPYC).", "a search for a step's saddles with the learned potential PET-MAD (76 atoms): 858 s on 16 vCPUs (AMD EPYC).", "rev-vdW-DF2 search for a saddle and its ends in our DFT code, with the learned potential PET-MAD choosing the steps, 2 runs (76 atoms): 489 to 884 s each on 16 vCPUs (AMD EPYC).", "rev-vdW-DF2 relaxation of a slab in our DFT code (64 atoms): 29 s on 16 vCPUs (AMD EPYC).", "rev-vdW-DF2 single point on a slab in our DFT code, with a search for lower electronic states, 3 runs (64 to 76 atoms): 18 to 351 s each on 16 vCPUs (AMD EPYC).", "r²SCAN+rVV10 single point on a slab in our DFT code, with a search for lower electronic states, 2 runs (64 to 76 atoms): 115 to 213 s each on 16 vCPUs (AMD EPYC).", "optB88-vdW single point on a slab in our DFT code, with a search for lower electronic states, 2 runs (64 to 76 atoms): 35 to 81 s each on 16 vCPUs (AMD EPYC).", "RPBE single point on a slab in our DFT code, with a search for lower electronic states, 2 runs (64 to 76 atoms): 31 to 58 s each on 16 vCPUs (AMD EPYC).", "searches for saddles and their ends with a learned potential, and not DFT (76 atoms): 17 s on one shared H100.", "rev-vdW-DF2 force constants of an adsorbate by finite differences in our DFT code, 2 runs (76 atoms): 781 to 883 s each on 16 vCPUs (AMD EPYC)."]}